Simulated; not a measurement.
{"formula": "Hf3Zr4Fe2", "space_group": "P-1", "property": "Bader charges", "method": {"name": "r²SCAN, with Bader's analysis of the density", "program": "our DFT code", "known_error": "In our tests on over 100 crystals, our DFT code's and VASP's mean charges of an element differed by 0.01 e in the median, and by about 0.3 e at most, in perchlorates, where our DFT code's match a calculation with all the electrons."}, "notes": ["Sites are numbered by element in the order of the structure's list, and are given only where an element's atoms differ by 0.05 e or more.", "A Bader charge is not an oxidation state: in a salt it's usually smaller, and in an alloy it also counts how the atoms share the space.", "Our own script averages the atoms' charges, and gives any maximum of the density on a bond between two like atoms of a non-metal or metalloid to those atoms.", "Electrons between the atoms, as in an electride, count as an atom's unless the density has a maximum there.", "The values leave out spin–orbit coupling.", "The remaining notes are on the crystal's structure and ground state.", "r²SCAN puts the magnetic metals Cr, Fe and Co too low in energy beside many of their compounds, so one that has been made can seem unstable, most of all where that element is among its competing phases.", "r²SCAN can give a metal moments that are too large, or that the real one lacks, and can choose the wrong order."], "values": {"mean_charges_e": {"Hf": 0.54, "Zr": 0.51, "Fe": -1.84}, "charges_of_unlike_sites_e": {"Hf1": 0.47, "Hf2": 0.57, "Zr1": 0.81, "Zr2": 0.22}, "mean_basin_volumes_Å3": {"Hf": 19.6, "Zr": 19.8, "Fe": 21.1}}, "structure": {"cell": {"a": 4.98, "b": 5.52, "c": 7.067, "alpha": 97.95, "beta": 96.61, "gamma": 108}, "sites": [["Hf", "1a", 0, 0, 0], ["Hf", "2i", 0.4063, 0.026, 0.6936], ["Zr", "2i", 0.2061, 0.4034, 0.3752], ["Zr", "2i", 0.285, 0.5775, 0.9226], ["Fe", "2i", 0.0692, 0.8489, 0.3432]], "relaxed_in": "r²SCAN", "starting_structure": "a calculated one from the Alexandria database"}, "ground_state": {"method": "r²SCAN", "program": "our DFT code", "energy_above_hull_meV_per_atom": 167, "magnetic_order": "antiferromagnetic"}, "run_times": {"this_property": ["Our DFT code, r²SCAN single point with Bader charges (18 atoms, 240 k-points, spin-polarised): 2.1 min on 16 vCPUs (AMD EPYC)."]}}